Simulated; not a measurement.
{"formula": "ZrNb5Ru6", "space_group": "P2/m", "property": "relaxed structure and formation energy", "method": {"name": "r²SCAN", "program": "dft", "known_error": "On alloys and other crystals with few anions or none in our tests, it missed measured formation enthalpies by 0.05 eV per atom and volumes by 1.5% on average. Its competing phases and elements may have used any of our builds. Put on one zero, their energies agreed within 0.13 meV per atom in nine of ten, but about one magnetic run in fifty ended in another state."}, "notes": ["A learned potential took the relaxation's first steps, and DFT finished it. No distortion of lower symmetry was looked for, except any that an order of spins or orbitals brings, so the crystal may be unstable against one.", "The hull is built from a list of measured and predicted phases of these elements, in the same method. Most of those were relaxed by a learned potential and then loosely by DFT, which in a few left the potential's cell as it was.", "In our tests the cohesive energies of 22 transition metals missed by 0.4 eV per atom on average, and a compound carries its elements' errors in proportion.", "The states at the Fermi level are averaged over about 0.1 eV.", "A label such as Nb1 counts that element's sites, in the structure's order.", "The formation energy is relative to ω-Zr (lower in r²SCAN than its usual form), bcc Nb and hcp Ru.", "Our list of phases has no other structure of this formula, so none was compared."], "caution": "Some of these results are doubtful; see the notes after them.", "values": {"formation_energy_eV_per_atom": -0.33, "energy_above_hull_meV_per_atom": 47, "cohesive_energy_eV_per_atom": 6.63, "band_gap_eV": 0.0, "states_at_fermi_level_per_eV_per_atom": 0.58, "unenhanced_sommerfeld_coefficient_mJ_per_K2_per_mol_of_atoms": 1.37, "density_g_per_cm3": 10.04, "volume_Å3_per_atom": 16.01, "magnetic_order": "antiferromagnetic", "kind_of_order_is_decided_in_this_method": true, "net_moment_μB_per_formula_unit": 0.0, "dimensions_of_bonding": 3, "is_polar": false, "nearest_neighbours_Å": {"Nb–Ru": 2.66, "Zr–Ru": 2.68, "Nb–Nb": 2.72}, "neighbours": {"Zr": "8 Ru (4 at 2.68 and 4 at 2.76 Å) and 6 Nb (2 at 3.10, 2 at 3.26 and 2 at 3.33 Å)", "Nb1": "8 Ru (4 at 2.66 and 4 at 2.72 Å), 2 Zr at 3.10 Å and 4 Nb (2 at 3.25 and 2 at 3.32 Å)", "Nb2": "4 Nb (1 at 2.72, 2 at 3.10 and 1 at 3.43 Å), 8 Ru at 2.74 to 2.88 Å and 2 Zr at 3.26 and 3.33 Å", "Nb3": "8 Ru at 2.71 to 2.82 Å and 6 Nb (1 at 2.74 and 5 at 3.10 to 3.44 Å)", "Ru1": "6 Nb (2 at 2.72, 2 at 2.82 and 2 at 2.88 Å), 2 Zr at 2.76 Å and 6 Ru at 3.03 to 3.18 Å", "Ru2": "7 Nb at 2.66 to 2.82 Å, 1 Zr at 2.68 Å and 5 Ru at 3.05 to 3.15 Å"}, "lowest_mixture_of_other_formulas": [{"formula": "NbRu", "space_group": "Immm", "share_of_atoms": 0.833, "formation_energy_eV_per_atom": -0.309, "structure_is_by_analogy": true}, {"formula": "ZrRu", "space_group": "Pm-3m", "share_of_atoms": 0.167, "formation_energy_eV_per_atom": -0.72, "structure_is_from": "the Materials Project"}], "energy_above_that_mixture_meV_per_atom": 47}, "structure": {"cell": {"a": 4.513, "b": 6.209, "c": 7.058, "beta": 103.7}, "sites": [["Zr", "1a", 0, 0, 0], ["Nb", "1b", 0, 0.5, 0], ["Nb", "2m", 0.3596, 0, 0.6506], ["Nb", "2n", 0.3596, 0.5, 0.6525], ["Ru", "2j", 0.5, 0.2559, 0], ["Ru", "4o", 0.1224, 0.2533, 0.3166]], "relaxed_in": "r²SCAN", "before_relaxation": {"source": "a calculated one from the Alexandria database", "space_group": "P2/m", "cell": {"a": 4.565, "b": 6.227, "c": 7.115, "beta": 104.45}, "sites": [["Zr", "1a", 0, 0, 0], ["Nb", "1b", 0, 0.5, 0], ["Nb", "2m", 0.3567, 0, 0.6517], ["Nb", "2n", 0.3563, 0.5, 0.6546], ["Ru", "2j", 0.5, 0.2556, 0], ["Ru", "4o", 0.1258, 0.2535, 0.3186]]}}, "notes_on_the_results": {"notes": ["DFT often gives a metal weak moments that the real one lacks, so this one's may not be real."]}, "run_times": {"relaxation_and_ground_state": ["The learned potential PET-MAD, first guess at the structure, which DFT may not use (12 atoms): 15 s on 4 vCPUs (AMD EPYC).", "r²SCAN single point, 2 runs (12 atoms): 25 s (180 k-points, light settings) and 35 s (48 k-points, spin-polarised) on 4 vCPUs (Intel Xeon).", "r²SCAN single point, 39 runs (spin-polarised): from 12 s (12 atoms, 192 k-points, light settings) to 6.1 min (24 atoms, 90 k-points, light settings) on 16 vCPUs (Intel Xeon), summing to 57 min.", "r²SCAN relaxation, 4 runs (spin-polarised): from 54 s (12 atoms, 200 k-points, 7 steps) to 3.7 min (24 atoms, 240 k-points, 6 steps) on 16 vCPUs (Intel Xeon), summing to 7.7 min.", "r²SCAN single point with band energies (24 atoms, 240 k-points, bands at 192 k-points, spin-polarised): 4.3 min on 16 vCPUs (Intel Xeon).", "Together these used 18 vCPU-hours."]}}